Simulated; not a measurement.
{"formula": "Cu3Ag2Zn4", "space_group": "C2/m", "property": "electric field gradients and quadrupole couplings", "method": {"name": "r²SCAN", "program": "dft", "known_error": "In our tests on 74 crystals, 83 quadrupole couplings of various elements lay typically 10% from the measured ones, and within 25% four times in five, though small ones can be far off."}, "notes": ["The gradients are for atoms at rest. Vzz is the tensor's principal value of largest size. A coupling is the size of eQVzz/h, for the isotope's tabulated quadrupole moment Q (Stone, IAEA, INDC(NDS)-0833, 2021). A site's number counts its element's sites in the structure's order."], "caution": "Some of these results are doubtful; see the notes after them.", "values": {"sites": {"Cu1": {"Vzz_1e21_V_per_m2": 1.83, "asymmetry": 0.08, "Vzz_axis": "at 46° to its shortest bond (to Zn)", "isotope": "63Cu", "quadrupole_coupling_size_MHz": 9.73, "highest_NQR_line_MHz": 4.87}, "Cu2": {"Vzz_1e21_V_per_m2": -0.79, "asymmetry": 0.57, "Vzz_axis": "at 21° to its shortest bond (to Cu)", "isotope": "63Cu", "quadrupole_coupling_size_MHz": 4.18, "highest_NQR_line_MHz": 2.2}, "Ag": {"Vzz_1e21_V_per_m2": 2.49, "asymmetry": 0.49}, "Zn1": {"Vzz_1e21_V_per_m2": 0.66, "asymmetry": 0.07, "isotope": "67Zn", "quadrupole_coupling_size_MHz": 1.94, "highest_NQR_line_MHz": 0.583}, "Zn2": {"Vzz_1e21_V_per_m2": -1.11, "asymmetry": 0.11, "isotope": "67Zn", "quadrupole_coupling_size_MHz": 3.28, "highest_NQR_line_MHz": 0.98}}}, "structure": {"cell": {"a": 8.314, "b": 3.835, "c": 8.079, "beta": 106.18}, "sites": [["Cu", "2a", 0, 0, 0], ["Cu", "4i", 0.3399, 0, 0.4443], ["Ag", "4i", 0.3296, 0, 0.776], ["Zn", "4i", 0.0102, 0, 0.3451], ["Zn", "4i", 0.3368, 0, 0.1119]], "relaxed_in": "r²SCAN", "starting_structure": "a calculated one from the Alexandria database"}, "ground_state": {"method": "r²SCAN", "program": "dft", "energy_above_hull_meV_per_atom": 69, "magnetic_order": "none"}, "notes_on_the_results": {"notes": ["By Löwdin's projections, Cu1's d orbitals hold 9.83 electrons, and dxy + dx²−y² − (dxz + dyz)/2 − dz² is 0.00, with z along the axis of Vzz; Cu2's d orbitals hold 9.83 electrons, and dxy + dx²−y² − (dxz + dyz)/2 − dz² is 0.00, with z along the axis of Vzz. These counts move charge from anions to cations, so they compare only between sites with like neighbours, and to about 0.03 electron. A positive imbalance makes Vzz more positive, but uneven p orbitals, which aren't counted, often outweigh it.", "At Ag, Zn1 and Zn2, a coarser mesh of k-points may change the gradient by up to a quarter, or by 0.04 × 10²¹ V/m² where it is small."]}, "run_times": {"this_property": ["r²SCAN single point with electric field gradients, 2 runs (9 atoms): 33 s (1,600 k-points) and 64 s (3,456 k-points) on 16 vCPUs (AMD EPYC).", "r²SCAN single point (9 atoms, 768 k-points): 23 s on 16 vCPUs (AMD EPYC).", "Together these used 32 vCPU-minutes."]}}